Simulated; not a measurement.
{"formula": "C13H15N3O2", "space_group": "P2_1/m", "property": "electric field gradients and quadrupole couplings", "method": {"name": "r²SCAN+rVV10", "program": "dft", "known_error": "In our tests on 74 crystals, 83 quadrupole couplings of various elements lay typically 10% from the measured ones, and within 25% four times in five, though small ones can be far off."}, "notes": ["The gradients are for atoms at rest. Vzz is the tensor's principal value of largest size. A coupling is the size of eQVzz/h, for the isotope's tabulated quadrupole moment Q (Stone, IAEA, INDC(NDS)-0833, 2021). A site's number counts its element's sites in the structure's order.", "Our tests had no ²H, and no ¹⁴N in a molecule. Where water or a CH₃, NH₃ or NH₄ group turns, a measured coupling is an average, and can be far smaller."], "caution": "The crystal's structure or ground state is in some doubt; see the notes after the results.", "values": {"sites": {"C1": {"Vzz_1e21_V_per_m2": 3.11, "asymmetry": 0.04}, "C2": {"Vzz_1e21_V_per_m2": 2.41, "asymmetry": 0.61}, "C3": {"Vzz_1e21_V_per_m2": 2.46, "asymmetry": 0.58}, "C4": {"Vzz_1e21_V_per_m2": 3.47, "asymmetry": 0.71}, "C5": {"Vzz_1e21_V_per_m2": 3.46, "asymmetry": 0.72}, "C6": {"Vzz_1e21_V_per_m2": 3.44, "asymmetry": 0.17}, "C7": {"Vzz_1e21_V_per_m2": 3.26, "asymmetry": 0.06}, "C8": {"Vzz_1e21_V_per_m2": 3.36, "asymmetry": 0.09}, "C9": {"Vzz_1e21_V_per_m2": 2.3, "asymmetry": 0.05}, "C10": {"Vzz_1e21_V_per_m2": 1.84, "asymmetry": 0.4}, "C11": {"Vzz_1e21_V_per_m2": 2.66, "asymmetry": 0.24}, "H1": {"Vzz_1e21_V_per_m2": 2.89, "asymmetry": 0.04, "isotope": "2H", "quadrupole_coupling_size_MHz": 0.2, "highest_NQR_line_MHz": 0.152}, "H2": {"Vzz_1e21_V_per_m2": 2.74, "asymmetry": 0.05, "isotope": "2H", "quadrupole_coupling_size_MHz": 0.19, "highest_NQR_line_MHz": 0.145}, "H3": {"Vzz_1e21_V_per_m2": 2.8, "asymmetry": 0.06, "isotope": "2H", "quadrupole_coupling_size_MHz": 0.193, "highest_NQR_line_MHz": 0.148}, "H4": {"Vzz_1e21_V_per_m2": 2.85, "asymmetry": 0.03, "isotope": "2H", "quadrupole_coupling_size_MHz": 0.197, "highest_NQR_line_MHz": 0.149}, "H5": {"Vzz_1e21_V_per_m2": 2.53, "asymmetry": 0.06, "isotope": "2H", "quadrupole_coupling_size_MHz": 0.175, "highest_NQR_line_MHz": 0.134}, "H6": {"Vzz_1e21_V_per_m2": 2.72, "asymmetry": 0.06, "isotope": "2H", "quadrupole_coupling_size_MHz": 0.188, "highest_NQR_line_MHz": 0.144}, "H7": {"Vzz_1e21_V_per_m2": 2.53, "asymmetry": 0.05, "isotope": "2H", "quadrupole_coupling_size_MHz": 0.175, "highest_NQR_line_MHz": 0.133}, "H8": {"Vzz_1e21_V_per_m2": 2.69, "asymmetry": 0.05, "isotope": "2H", "quadrupole_coupling_size_MHz": 0.186, "highest_NQR_line_MHz": 0.141}, "H9": {"Vzz_1e21_V_per_m2": 2.61, "asymmetry": 0.04, "isotope": "2H", "quadrupole_coupling_size_MHz": 0.18, "highest_NQR_line_MHz": 0.137}, "H10": {"Vzz_1e21_V_per_m2": 2.74, "asymmetry": 0.06, "isotope": "2H", "quadrupole_coupling_size_MHz": 0.19, "highest_NQR_line_MHz": 0.145}, "O1": {"Vzz_1e21_V_per_m2": -16.0, "asymmetry": 0.07, "isotope": "17O", "quadrupole_coupling_size_MHz": 9.9, "highest_NQR_line_MHz": 2.97}, "O2": {"Vzz_1e21_V_per_m2": -16.0, "asymmetry": 0.1, "isotope": "17O", "quadrupole_coupling_size_MHz": 9.92, "highest_NQR_line_MHz": 2.97}, "N1": {"Vzz_1e21_V_per_m2": -8.98, "asymmetry": 0.55, "Vzz_axis": "along b", "isotope": "14N", "quadrupole_coupling_size_MHz": 4.44, "highest_NQR_line_MHz": 3.94}, "N2": {"Vzz_1e21_V_per_m2": -14.5, "asymmetry": 0.55, "Vzz_axis": "at 80° to its shortest bond (to N)", "isotope": "14N", "quadrupole_coupling_size_MHz": 7.16, "highest_NQR_line_MHz": 6.35}, "N3": {"Vzz_1e21_V_per_m2": -10.9, "asymmetry": 0.0, "Vzz_axis": "at 70° to its shortest bond (to C)", "isotope": "14N", "quadrupole_coupling_size_MHz": 5.39, "highest_NQR_line_MHz": 4.05}}}, "structure": {"cell": {"a": 8.341, "b": 6.548, "c": 10.625, "beta": 101.81}, "sites": [["C", "2e", 0.0289, 0.25, 0.3454], ["C", "2e", 0.0464, 0.25, 0.5757], ["C", "2e", 0.12, 0.25, 0.4695], ["C", "2e", 0.177, 0.25, 0.6934], ["C", "2e", 0.3, 0.25, 0.5151], ["C", "2e", 0.7846, 0.25, 0.4364], ["C", "2e", 0.8587, 0.25, 0.3299], ["C", "2e", 0.878, 0.25, 0.5612], ["C", "2e", 0.8971, 0.25, 0.0227], ["C", "4f", 0.3098, 0.5674, 0.1216], ["C", "4f", 0.4866, 0.5641, 0.1932], ["H", "2e", 0.0887, 0.25, 0.2641], ["H", "2e", 0.6526, 0.25, 0.4243], ["H", "2e", 0.7825, 0.25, 0.234], ["H", "2e", 0.8189, 0.25, 0.643], ["H", "2e", 0.9799, 0.25, 0.9542], ["H", "4f", 0.0778, 0.6138, 0.9171], ["H", "4f", 0.2286, 0.5578, 0.1917], ["H", "4f", 0.2859, 0.0665, 0.0589], ["H", "4f", 0.4314, 0.0519, 0.8752], ["H", "4f", 0.4946, 0.5665, 0.7417], ["O", "2e", 0.1649, 0.25, 0.8053], ["O", "2e", 0.4054, 0.25, 0.4521], ["N", "2e", 0.3256, 0.25, 0.6502], ["N", "2e", 0.4818, 0.25, 0.7283], ["N", "2e", 0.7257, 0.25, 0.9577]], "relaxed_in": "r²SCAN+rVV10", "starting_structure": "a measured one from the Crystallography Open Database"}, "ground_state": {"method": "r²SCAN+rVV10", "program": "dft", "energy_above_hull_meV_per_atom": 215, "magnetic_order": "none"}, "notes_on_the_results": {"notes": ["By Löwdin's projections, N1's p orbital along the axis of Vzz holds 1.57 electrons, and the two across it 1.14 each on average; N2's p orbital along the axis of Vzz holds 1.72 electrons, and the two across it 1.06 each on average; N3's p orbital along the axis of Vzz holds 1.69 electrons, and the two across it 1.13 each on average. These counts move charge from anions to cations, so they compare only between sites with like neighbours, and to about 0.03 electron. In our tests such counts followed large changes of a gradient, but not always those of about 10%.", "The remaining notes are on the crystal's structure and ground state.", "Its volume ends 7% smaller than in the measured structure from which it began. The calculation leaves out thermal and zero-point expansion.", "In our tests on crystals of molecules, so narrow a gap in r²SCAN+rVV10 was typically 25 to 40% narrower than HSE06's, which may itself be too narrow."]}, "run_times": {"this_property": ["r²SCAN+rVV10 single point with electric field gradients (66 atoms, 72 k-points): 23 s on 16 vCPUs (Intel Xeon).", "r²SCAN+rVV10 single point (66 atoms, 72 k-points): 38 s on 16 vCPUs (Intel Xeon).", "Together these used 16 vCPU-minutes."]}}